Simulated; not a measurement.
{"formula": "Sc2NiAu3", "space_group": "P4mm", "property": "Mössbauer parameters", "of": {"nucleus": "197Au"}, "method": {"name": "r²SCAN", "program": "dft", "known_error": "Those of linear gold(I) were 11 to 38% too small, and those of square-planar gold(III) up to 1.9 mm/s off, most of all where the measured one is near zero."}, "notes": ["Spin–orbit coupling is left out, which can move the gradients at and beside Au. In our tests it moved some heavy elements' by next to nothing, and Bi's in Bi₂Se₃ by over half.", "The line was fitted to shifts from −1.47 to +2.45 mm/s, so one outside that range may be further off."], "structure": {"cell": {"a": 3.462, "c": 8.644}, "sites": [["Sc", "1a", 0, 0, 0], ["Sc", "1b", 0.5, 0.5, 0.4796], ["Ni", "1a", 0, 0, 0.3267], ["Au", "1a", 0, 0, 0.6429], ["Au", "1b", 0.5, 0.5, 0.1668], ["Au", "1b", 0.5, 0.5, 0.8306]], "relaxed_in": "r²SCAN", "starting_structure": "a calculated one from the Open Quantum Materials Database"}, "values": {"sites": {"Au1": {"isomer_shift_mm_per_s": null, "quadrupole_splitting_mm_per_s": -2.55, "Vzz_1e21_V_per_m2": -24.0, "asymmetry": 0, "Vzz_axis": "along c (towards a neighbouring Ni)"}, "Au2": {"isomer_shift_mm_per_s": null, "quadrupole_splitting_mm_per_s": -1.04, "Vzz_1e21_V_per_m2": -9.8, "asymmetry": 0, "Vzz_axis": "along c (along its bonds to Au and Sc)"}, "Au3": {"isomer_shift_mm_per_s": null, "quadrupole_splitting_mm_per_s": -1.76, "Vzz_1e21_V_per_m2": -16.6, "asymmetry": 0, "Vzz_axis": "along c (along its bonds to Au and Sc)"}}}, "ground_state": {"method": "r²SCAN", "program": "dft", "energy_above_hull_meV_per_atom": 75, "magnetic_order": "none"}, "notes_on_the_results": {"notes": ["The parameters are for atoms at rest. Velocities are for the γ ray of 77.3 keV. The splitting has the sign of eQVzz, for the ground level's tabulated quadrupole moment Q of +547 mb (Stone, IAEA, INDC(NDS)-0833, 2021). A site's number counts its element's sites in the structure's order.", "At Au1 the isomer shift comes out as +4.77 mm/s.", "At Au2 the isomer shift comes out as +5.00 mm/s.", "At Au3 the isomer shift comes out as +4.47 mm/s.", "By Löwdin's projections in the DFT code, Au1's d orbitals hold 9.65 electrons, and dxy + dx²−y² − (dxz + dyz)/2 − dz² is +0.01, with z along the axis of Vzz; Au2's d orbitals hold 9.61 electrons, and dxy + dx²−y² − (dxz + dyz)/2 − dz² is +0.03, with z along the axis of Vzz; Au3's d orbitals hold 9.65 electrons, and dxy + dx²−y² − (dxz + dyz)/2 − dz² is +0.01, with z along the axis of Vzz. These counts move charge from anions to cations, so they compare only between sites with like neighbours, and to about 0.03 electron. A positive imbalance makes Vzz more positive, but uneven p orbitals, which aren't counted, often outweigh it.", "The isomer shift is against a source in Pt, from the density at the nucleus by a straight line that is fitted to the measured shifts of 12 sites. It misses those by nearly a fifth of their range, so the shift isn't given as a value."]}, "run_times": {"this_property": ["r²SCAN single point with electric field gradients (6 atoms, 3,888 k-points): 2.0 min on 4 vCPUs (Intel Xeon).", "r²SCAN single point with electric field gradients on a coarser k-mesh as a check (6 atoms, 1,690 k-points): 23 s on 4 vCPUs (Intel Xeon).", "r²SCAN single point (6 atoms, 784 k-points): 39 s on 4 vCPUs (Intel Xeon).", "Together these used 12 vCPU-minutes."]}}